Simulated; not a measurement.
{"step": "SiI3N(CH3)2* → SiI2N(CH3)2* + I*", "face": "TiSi(210)", "about": "Part of a network of reactions for the thermal atomic layer deposition of TiSi on itself. The slab was cut from the crystal at rev-vdW-DF2's lattice (a = 6.520, b = 3.632, c = 4.994 Å), and is 8.2 Å thick, with its lowest 56% of atoms held and Si outermost. In rev-vdW-DF2 it had the lowest surface energy of 38 endings of 9 low-index faces that aren't polar, each in its smallest cell, at chemical potentials midway between those of the film's equilibria with its two neighbouring solids. In rev-vdW-DF2's tests of this slab with Cl, CO and an adatom, a finer k-mesh than the energies' moved an energy of adsorption by up to 0.005 eV (0.3%), a wider cell (where the site was the same) by 0.006 eV (0.4%), and more held layers by 0.03 eV (1.6%), where the percentages are of those energies' mean size.", "method": "Plane-wave PAW DFT in our DFT code. rev-vdW-DF2 made the structures and vibrations, from starts that learned potentials proposed, and r²SCAN+rVV10, optB88-vdW and RPBE are single points on those structures. optB88-vdW is close kin to rev-vdW-DF2, so their agreement shows little, and RPBE has no dispersion, so it binds large fragments too weakly. A star marks what is adsorbed. Each fragment is alone in its cell on a clean face, where a film that grows is crowded and rough. Energies are electronic, with no zero-point energy unless they say so. The slab is Ti32Si32, with its lowest 36 atoms held, in a cell of 0.97 nm² by 27.5 Å, with a dipole correction. Its k-mesh is 2×2 shifted for structures and 3×3 shifted for energies, which are extrapolated from a Gaussian smearing of 0.2 eV. Each energy had a search for lower electronic states. rev-vdW-DF2's also tested for a magnet, and the other methods have spin only where it found one. Wavenumbers are with the slab held still, so by the reduced mass the stretch of a bond to one of its atoms is too low, by up to about half where that atom is much the lighter. Reactants and products are each at their lowest found, and apart, from runs that aren't among those timed here. For a metal complex that any cycle doses, a whole silane, H2, O2, O3 and N2O, that is only among the forms in which it lands from the gas. Free molecules and solids were relaxed in rev-vdW-DF2 too, in cells and meshes of their own, and each method has one cutoff for them and the slab. Atoms count as bonded within 1.22 times the sum of their covalent radii plus 0.1 Å, and hollows of different stacking aren't told apart.", "search": "The learned potential PET-MAD began 18 scans and 40 guesses with the bonds half made, and refined the lowest, which it also tried at 24 other places. Another learned potential climbed from 32 copies of the lowest tops. DFT tried 3 of the lowest paths, and a lower one may exist. Moves between sites and conformers are taken to be faster than the step. One calculator jumped between all these structures, which is the likely cause of any warning on its trajectory's energy.", "known_errors": ["Against 15 barriers of small molecules on Ru, Rh, Ir and NiAl, derived from measurements (three are those of functionals that match molecular beams, one of them RPBE), the mean absolute error was 0.41 eV (46% of the mean size) in rev-vdW-DF2, 0.50 (55%) in r²SCAN+rVV10, 0.35 (39%) in optB88-vdW and 0.16 (18%) in RPBE. On average rev-vdW-DF2 put the 7 from the gas 0.56 eV (77%) too low, the 5 splittings on the surface 0.29 eV (31%) too low and the 3 recombinations 0.28 eV (22%) too high. In rev-vdW-DF2, 29 differences between them of over 0.2 eV (0.87 on average) were 58% off, and 86% had the right sign. So rev-vdW-DF2 missed our pass mark (0.2 eV and 25%, with differences under 50% off and 85% right in sign). RPBE met it. Trends between faces are barely tested. No measured case had a halogen, a precursor or a large ligand, or was on Mo or a silicide.", "A random 162 steps were searched again on PET-MAD alone, about three times as hard and from another seed. In rev-vdW-DF2 its top was over 0.1 eV lower (about 14% of a typical barrier) in 24, and that much higher in 11. Only 10 of the lower ones were converged saddles that lead to the products, and those were at most 0.5 eV lower.", "As a test of the program alone, VASP made r²SCAN+rVV10 single points on the same structures for 1099 steps of smaller fragments without spin. Its barriers differed from our DFT code's by a mean 0.004 eV (0.6% of their mean size), and by at most 0.03."], "outcome": "The top is a saddle that was converged on DFT's forces, with a negative curvature along its mode. DFT relaxations from its two sides gave the structures before and after it. Those could stop at 0.05 eV/Å, so either may be a shelf and no true minimum.", "top_above_the_reactants_eV": {"rev-vdW-DF2": 0.09, "r²SCAN+rVV10": 0.18, "optB88-vdW": 0.09, "RPBE": 0.12, "range": "0.09 eV, 75% of their mean size (0.09 eV without RPBE)"}, "top_above_the_free_molecule_eV": {"rev-vdW-DF2": -1.28, "r²SCAN+rVV10": -1.15, "optB88-vdW": -1.4, "RPBE": 0.21, "range": "1.61 eV, 159% of their mean size (0.25 eV without RPBE)", "signs": "differ, but only by RPBE's"}, "reaction_energy_eV": {"rev-vdW-DF2": -1.78, "r²SCAN+rVV10": -1.67, "optB88-vdW": -1.69, "RPBE": -1.33, "range": "0.45 eV, 28% of their mean size (0.11 eV without RPBE)", "signs": "agree"}, "rates": {"about": "By transition-state theory, at kT/h over the highest in free energy of the top and the two sides, with no tunnelling, diffusion or count of equivalent paths. Where two fragments meet, a constant is per site, and is to be multiplied by both coverages. The adsorbate's atoms vibrate harmonically on a rigid slab, with imaginary modes and those under 50 cm⁻¹ raised to that, which understates the entropy of what is loosely bound.", "°C": [200, 300, 400], "forward": {"rev-vdW-DF2_zero_point_change_to_the_top_eV": -0.03, "rev-vdW-DF2_prefactor_over_the_top_at_300_°C_per_s": "4.8e+12", "log10_rate_constant_per_s": {"rev-vdW-DF2": [12.0, 12.2, 12.3], "r²SCAN+rVV10": [11.1, 11.4, 11.6], "optB88-vdW": [12.1, 12.2, 12.3], "RPBE": [11.7, 11.9, 12.0], "range": [1.0, 0.8, 0.7], "range_without_RPBE": [1.0, 0.8, 0.7]}}, "backward": {"rev-vdW-DF2_zero_point_change_to_the_top_eV": 0.0, "rev-vdW-DF2_prefactor_over_the_top_at_300_°C_per_s": "1.5e+12", "log10_rate_constant_per_s": {"rev-vdW-DF2": [-7.7, -4.2, -1.8], "r²SCAN+rVV10": [-7.5, -4.1, -1.7], "optB88-vdW": [-6.7, -3.4, -1.1], "RPBE": [-3.3, -0.6, 1.3], "range": [4.4, 3.6, 3.1], "range_without_RPBE": [1.0, 0.8, 0.7]}}, "from_the_gas": {"about": "Of an ideal gas that is trapped at every collision, and then either leaves or takes this step, on 15 sites a nm².", "collisions_per_site_and_s_at_10_Pa": [3800.0, 3400.0, 3200.0], "log10_chance_per_collision": {"rev-vdW-DF2": [0.0, 0.0, 0.0], "r²SCAN+rVV10": [0.0, 0.0, 0.0], "optB88-vdW": [0.0, 0.0, 0.0], "RPBE": [-8.3, -7.8, -7.3], "range": [8.3, 7.8, 7.3], "range_without_RPBE": [0.0, 0.0, 0.0]}}}, "in_rev-vdW-DF2": {"apart": {"SiI3N(CH3)2*": "I to 1 Ti (×2)", "SiI2N(CH3)2*": "Si to 1 Ti; I to 1 Ti (×2)", "I*": "I to 2 Ti"}, "along_the_path": {"before": {"eV_against_the_top_on_the_structures_mesh": -0.04, "parting_Si10–I13_Å": 2.59, "bonded": "I to 1 Ti (×2)"}, "top": {"eV_against_the_top_on_the_structures_mesh": 0.0, "parting_Si10–I13_Å": 2.69, "bonded": "I to 1 Ti (×2)"}, "after": {"eV_against_the_top_on_the_structures_mesh": -0.87, "parting_Si10–I13_Å": 4.27, "bonded": "Si to 1 Si; I to 1 Ti (×2); I to 2 Ti"}}, "at_the_top": {"bonds_to_the_slab_Å": {"I11–Ti(s)": [2.85], "I13–Ti(s)": [2.82]}, "own_bonds_Å": {"C1–N5": 1.45, "N5–C6": 1.46, "N5–Si10": 1.72, "Si10–I11": 2.67, "Si10–I12": 2.53, "Si10–I13": 2.69}, "bader_charge_e": -0.33, "bader_charges_e": {"C1": 0.35, "N5": -1.46, "C6": 0.32, "Si10": 1.54, "I11": -0.35, "I12": -0.43, "I13": -0.35}, "work_function_eV": {"clean": 4.59, "with_it": 4.59}, "d_band_centre_of_the_bonded_atoms_when_clean_eV": 0.99, "largest_move_of_a_slab_atom_Å": 0.12, "wavenumbers_cm-1": "29i 14 24 32 35 46 62 83 86 97 104 117 121 156 191 212 261 310 362 380 651 951 1051 1061 1104 1135 1260 1371 1398 1414 1426 1432 1451 2765 2899 2903 2948 3017 3033", "structure_Å": "C1 0.00 0.00 2.82; H2 0.23 0.58 3.73; H3 -0.46 0.71 2.09; H4 0.94 -0.38 2.39; N5 -0.94 -1.07 3.09; C6 -2.22 -0.58 3.62; H7 -2.66 0.14 2.91; H8 -2.07 -0.07 4.59; H9 -2.92 -1.40 3.77; Si10 -0.56 -2.74 3.22; I11 1.99 -3.14 2.54; I12 -0.48 -3.37 5.67; I13 -2.69 -4.23 2.50; Ti(s) 2.14 -2.95 -0.30; Ti(s) -2.78 -4.06 -0.31"}}, "notes": ["SiI3N(CH3)2* is taken as it lands from the gas, with no full bond from its Si to the slab. A form with one may be much lower, and may be the one in which it lands on another face."], "run_times": ["a search for a fragment's poses with the learned potential PET-MAD (77 atoms): 557 s on 16 vCPUs (AMD EPYC).", "a search for a step's saddles with the learned potential PET-MAD (77 atoms): 1,162 s on 16 vCPUs (Intel Xeon).", "rev-vdW-DF2 search for a saddle and its ends in our DFT code, with the learned potential PET-MAD choosing the steps, 2 runs (77 atoms): 336 to 514 s each on 16 vCPUs (AMD EPYC).", "rev-vdW-DF2 relaxation of a slab in our DFT code (64 atoms): 52 s on 16 vCPUs (Intel Xeon).", "rev-vdW-DF2 single point on a slab in our DFT code, with a search for lower electronic states, 3 runs (64 to 77 atoms): 33 to 312 s each on 16 vCPUs (AMD EPYC, Intel Xeon).", "r²SCAN+rVV10 single point on a slab in our DFT code, with a search for lower electronic states, 2 runs (64 to 77 atoms): 89 to 152 s each on 16 vCPUs (AMD EPYC).", "optB88-vdW single point on a slab in our DFT code, with a search for lower electronic states, 2 runs (64 to 77 atoms): 43 to 56 s each on 16 vCPUs (Intel Xeon).", "RPBE single point on a slab in our DFT code, with a search for lower electronic states, 2 runs (64 to 77 atoms): 33 to 47 s each on 16 vCPUs (AMD EPYC, Intel Xeon).", "searches for saddles and their ends with a learned potential, and not DFT (77 atoms): 20 s on one shared H100.", "rev-vdW-DF2 force constants of an adsorbate by finite differences in our DFT code, 3 runs (77 atoms): 308 to 492 s each on 16 vCPUs (AMD EPYC)."]}